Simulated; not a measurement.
{"material": "amorphous Co₄₄Fe₃₃B₂₃", "nominal_atomic_percent": {"B": 23.0, "Co": 44.0, "Fe": 33.0}, "how_its_cells_were_made": "The learned potential PET-OMat-S 1.0 cooled 4 melts of about 100 atoms (starting temperature 2300 to 2900 K) at 63 to 80 K/ps, with its pressure corrected to DFT's, to 45% of their starting temperature, and then to 300 K in a few ps. VASP, in r²SCAN at one k-point, with collinear spin from a ferromagnetic start, then relaxed each glass's atoms and volume at 0 K. So fast a quench leaves more disorder than a real glass has, and the composition may really crystallise or unmix.", "cell": "Number 1 of 4. One cell's values scatter about the glass's.", "atoms_in_the_cell": {"B": 23, "Co": 43, "Fe": 32}, "structure": {"method": "A learned potential's quench, relaxed in r²SCAN by VASP.", "cubic_cell_side_angstrom": 9.892, "positions_angstrom": {"B": [[7.01, 4.86, 9.09], [4.97, 7.86, 8.87], [5.26, 6.64, 3.93], [6.39, 4.12, 6.78], [3.99, 8.43, 7.42], [9.68, 5.83, 1.76], [3.46, 4.53, 2.48], [0.53, 4.93, 6.86], [2.01, 1.36, 0.53], [0.48, 1.97, 1.39], [8.56, 4.17, 9.29], [0.66, 5.74, 3.59], [2.4, 7.5, 7.31], [1.06, 1.76, 7.19], [2.97, 6.52, 0.22], [3.63, 2.1, 4.03], [5.77, 1.99, 8.82], [7.75, 4.33, 3.82], [3.46, 3.26, 5.35], [7.97, 7.41, 7.79], [3.21, 0.04, 0.29], [3.34, 4.21, 8.19], [3.41, 0.32, 4.24]], "Co": [[1.98, 2.95, 9.03], [4.68, 2.91, 2.41], [3.89, 6.26, 8.24], [8.43, 2.51, 0.75], [2.07, 3.61, 6.73], [4.68, 9.85, 5.9], [7.42, 3.02, 8.2], [0.46, 7.55, 5.1], [4.88, 0.06, 8.7], [7.42, 0.65, 8.87], [9.46, 5.01, 5.12], [4.17, 4.95, 4.25], [2.54, 0.75, 8.36], [3.67, 4.6, 0.38], [2.66, 8.63, 5.6], [8.36, 6.23, 3.4], [5.38, 0.87, 3.7], [6.16, 3.45, 0.67], [0.24, 2.64, 5.31], [6.41, 7.32, 2.31], [2.85, 8.29, 9.12], [6.93, 9.53, 2.6], [8.88, 1.35, 7.06], [5.27, 4.06, 8.56], [1.0, 9.27, 7.39], [5.53, 2.93, 4.94], [9.82, 3.38, 7.89], [4.84, 8.7, 0.98], [1.9, 4.17, 4.12], [4.34, 8.54, 3.48], [8.48, 0.27, 1.08], [8.48, 6.29, 9.39], [6.84, 8.26, 9.64], [6.53, 5.37, 5.15], [8.05, 6.99, 5.77], [6.27, 6.26, 7.69], [7.88, 3.2, 5.63], [1.56, 1.71, 3.44], [4.43, 4.63, 6.5], [4.13, 2.25, 7.33], [0.56, 7.49, 2.62], [8.34, 5.12, 7.25], [1.65, 5.42, 8.54]], "Fe": [[9.21, 1.24, 3.12], [7.14, 2.53, 2.88], [4.51, 7.05, 5.83], [7.58, 0.89, 4.87], [8.81, 8.76, 3.78], [5.94, 1.02, 0.96], [0.18, 6.99, 7.39], [5.68, 6.11, 0.23], [4.2, 6.41, 2.09], [1.67, 9.27, 3.54], [2.52, 1.41, 5.74], [2.21, 5.89, 6.03], [0.79, 7.08, 0.15], [6.32, 1.39, 6.83], [9.14, 8.82, 8.92], [8.54, 7.76, 1.37], [2.6, 6.82, 3.87], [2.27, 3.08, 1.73], [0.38, 4.21, 0.43], [6.24, 8.61, 7.17], [0.35, 0.28, 5.3], [9.71, 3.75, 2.85], [2.69, 8.11, 1.62], [3.47, 0.78, 2.17], [5.97, 4.89, 2.76], [7.88, 4.91, 1.4], [4.02, 2.16, 0.04], [1.84, 5.55, 1.8], [6.44, 8.27, 4.68], [0.84, 9.56, 1.11], [0.16, 1.32, 9.18], [8.45, 9.08, 6.49]]}}, "density": {"method": "The volume that VASP's r²SCAN gave after the learned potential's quench.", "known_error": "Against 31 measured amorphous metals it was 3% high on average, and its root-mean-square error in a change was 9%.", "g_per_cm3": 7.84}}